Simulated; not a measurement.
{"material": "amorphous Ga₀.₉Al₀.₁O₁.₅ on GaN", "family": "amorphous insulators on GaN and silicon carbide", "design": {"channel": "GaN", "host": "Ga", "guest": "Al", "share": 0.1, "nitrogen": 0}, "what": "one periodic stack of amorphous Ga₀.₉Al₀.₁O₁.₅ and GaN(0001), with two interfaces", "formula": "Al5Ga167H18N120O87", "method": "Quenched from the melt with the learned potential PET-MAD, and partly relaxed in r²SCAN with the channel's inner planes held. The barriers use this stack's line-up, HSE06 edges for the channel, and dielectric-dependent PBE0 edges for the vibrating glass. The channel is two mirrored halves, whose backs are capped with hydrogen and face each other across a gap.", "check_against_measurements": {"summary": "Barriers for holes were compared with 18 photoemission values from three groups, mostly of simple oxides on GaN. A change of insulator within one group's values was 0.63 eV off, against 1.03 eV for predicting no change, but among the metal oxides alone it was hardly better than predicting no change. Barriers for electrons failed the same check (1.6 eV off, no better than no change), and oxynitrides, the interface's own dipole and the other properties are unchecked.", "properties": {"barrier for holes": {"bar": "missed, with an error in a change of 0.63 eV, where 0.5 was allowed and predicting no change gives 1.03", "least_change_taken_as_resolved": "0.65 eV"}}, "failed": {"barrier for electrons": "an error in a change of 1.63 eV, against a bar of 0.50 and 1.60 for predicting no change"}}, "known_limit": "Against 12 measured cases on GaN and SiC, ten of this method's conduction edges were within about 0.8 eV, as often high as low. MgO's was about 3 eV too low, and that of an oxide of Al and Ti 1.5 eV too high. So a change in the barrier for electrons between insulators was no better than predicting none.", "caveats": ["By our own rule, a cell is partly crystallised if its cations' strongest Bragg peak is over half a perfect crystal's. Glassy ones have 0.15 to 0.4 of it, and some lie between.", "The hybrid's gaps of these glasses can miss those of real films by about 2 eV either way. Silica's is 9.9 eV against a measured 8.9 (Afanas'ev and Stesmans, 2000), and MgO's barriers on GaN are 2.3 eV for holes and 0.1 for electrons, against a measured 1.2 and 2.8 (Supardan and colleagues, 2019)."], "against_photoemission": "This very pair wasn't compared. In the check's Ga₂O₃ on GaN, the insulator's conduction edge over the channel's valence edge is 0.38 eV below one group's measured value, and the barrier for holes is within 0.1 eV of one group's measured value. This design may miss by another amount.", "quench_ps": 13.8, "partly_crystallised": false, "strongest_bragg_peak_of_the_cations": 0.25, "barriers_ev": {"electrons": 1.117, "holes": 0.66}, "r2scan_gap_at_one_k_point_ev": 1.457, "largest_force_left_ev_angstrom": 0.026, "structure_from_learned_potential": {"lattice_angstrom": [[9.567, 5.524, 0.0], [-9.567, 5.524, 0.0], [0.0, 0.0, 46.598]], "sites_fractional": [["Ga", 0.0009, 0.5011, 0.6011], ["Ga", 0.1668, 0.8335, 0.5988], ["Ga", 0.0013, 0.0034, 0.5996], ["Ga", 0.1685, 0.3364, 0.6021], ["Ga", 0.3386, 0.6692, 0.6032], ["Ga", 0.3375, 0.1669, 0.5994], ["Ga", 0.508, 0.4996, 0.6049], ["Ga", 0.6652, 0.8255, 0.6022], ["Ga", 0.5029, 0.9982, 0.6016], ["Ga", 0.6655, 0.3294, 0.6035], ["Ga", 0.8291, 0.666, 0.6007], ["Ga", 0.8343, 0.1645, 0.5994], ["N", 0.17, 0.6665, 0.588], ["N", 0.3365, 0.9982, 0.5875], ["N", 0.1711, 0.1718, 0.5874], ["N", 0.3386, 0.501, 0.5906], ["N", 0.5006, 0.8317, 0.5882], ["N", 0.5033, 0.3332, 0.5881], ["N", 0.665, 0.6612, 0.5868], ["N", 0.831, 0.9957, 0.5879], ["N", 0.6679, 0.1656, 0.5878], ["N", 0.8321, 0.4975, 0.5891], ["N", 0.9983, 0.834, 0.5872], ["N", 0.0013, 0.3346, 0.5878], ["Ga", 0.1677, 0.6663, 0.5461], ["Ga", 0.3344, 0.9999, 0.5457], ["Ga", 0.1675, 0.1679, 0.5458], ["Ga", 0.3351, 0.5004, 0.5474], ["Ga", 0.5, 0.8329, 0.5465], ["Ga", 0.5014, 0.3346, 0.5465], ["Ga", 0.6659, 0.6655, 0.5459], ["Ga", 0.8322, 0.9985, 0.546], ["Ga", 0.6663, 0.1669, 0.5462], ["Ga", 0.8325, 0.4991, 0.5467], ["Ga", 0.9991, 0.8331, 0.5456], ["Ga", 0.0005, 0.3338, 0.5459], ["N", 0.0, 0.5, 0.5326], ["N", 0.1667, 0.8333, 0.5326], ["N", 0.0, 0.0, 0.5326], ["N", 0.1667, 0.3333, 0.5326], ["N", 0.3333, 0.6667, 0.5326], ["N", 0.3333, 0.1667, 0.5326], ["N", 0.5, 0.5, 0.5326], ["N", 0.6667, 0.8333, 0.5326], ["N", 0.5, 0.0, 0.5326], ["N", 0.6667, 0.3333, 0.5326], ["N", 0.8333, 0.6667, 0.5326], ["N", 0.8333, 0.1667, 0.5326], ["Ga", 0.0, 0.5, 0.4906], ["Ga", 0.1667, 0.8333, 0.4906], ["Ga", 0.0, 0.0, 0.4906], ["Ga", 0.1667, 0.3333, 0.4906], ["Ga", 0.3333, 0.6667, 0.4906], ["Ga", 0.3333, 0.1667, 0.4906], ["Ga", 0.5, 0.5, 0.4906], ["Ga", 0.6667, 0.8333, 0.4906], ["Ga", 0.5, 0.0, 0.4906], ["Ga", 0.6667, 0.3333, 0.4906], ["Ga", 0.8333, 0.6667, 0.4906], ["Ga", 0.8333, 0.1667, 0.4906], ["N", 0.1667, 0.6667, 0.4769], ["N", 0.3333, 1.0, 0.4769], ["N", 0.1667, 0.1667, 0.4769], ["N", 0.3333, 0.5, 0.4769], ["N", 0.5, 0.8333, 0.4769], ["N", 0.5, 0.3333, 0.4769], ["N", 0.6667, 0.6667, 0.4769], ["N", 0.8333, 1.0, 0.4769], ["N", 0.6667, 0.1667, 0.4769], ["N", 0.8333, 0.5, 0.4769], ["N", 0.0, 0.8333, 0.4769], ["N", 1.0, 0.3333, 0.4769], ["Ga", 0.1667, 0.6667, 0.4349], ["Ga", 0.3333, 1.0, 0.4349], ["Ga", 0.1667, 0.1667, 0.4349], ["Ga", 0.3333, 0.5, 0.4349], ["Ga", 0.5, 0.8333, 0.4349], ["Ga", 0.5, 0.3333, 0.4349], ["Ga", 0.6667, 0.6667, 0.4349], ["Ga", 0.8333, 1.0, 0.4349], ["Ga", 0.6667, 0.1667, 0.4349], ["Ga", 0.8333, 0.5, 0.4349], ["Ga", 0.0, 0.8333, 0.4349], ["Ga", 1.0, 0.3333, 0.4349], ["N", 0.0, 0.5, 0.4212], ["N", 0.1667, 0.8333, 0.4212], ["N", 0.0, 0.0, 0.4212], ["N", 0.1667, 0.3333, 0.4212], ["N", 0.3333, 0.6667, 0.4212], ["N", 0.3333, 0.1667, 0.4212], ["N", 0.5, 0.5, 0.4212], ["N", 0.6667, 0.8333, 0.4212], ["N", 0.5, 0.0, 0.4212], ["N", 0.6667, 0.3333, 0.4212], ["N", 0.8333, 0.6667, 0.4212], ["N", 0.8333, 0.1667, 0.4212], ["Ga", 0.0, 0.5, 0.3792], ["Ga", 0.1667, 0.8333, 0.3792], ["Ga", 0.0, 0.0, 0.3792], ["Ga", 0.1667, 0.3333, 0.3792], ["Ga", 0.3333, 0.6667, 0.3792], ["Ga", 0.3333, 0.1667, 0.3792], ["Ga", 0.5, 0.5, 0.3792], ["Ga", 0.6667, 0.8333, 0.3792], ["Ga", 0.5, 0.0, 0.3792], ["Ga", 0.6667, 0.3333, 0.3792], ["Ga", 0.8333, 0.6667, 0.3792], ["Ga", 0.8333, 0.1667, 0.3792], ["N", 0.1667, 0.6667, 0.3654], ["N", 0.3333, 1.0, 0.3654], ["N", 0.1667, 0.1667, 0.3654], ["N", 0.3333, 0.5, 0.3654], ["N", 0.5, 0.8333, 0.3654], ["N", 0.5, 0.3333, 0.3654], ["N", 0.6667, 0.6667, 0.3654], ["N", 0.8333, 1.0, 0.3654], ["N", 0.6667, 0.1667, 0.3654], ["N", 0.8333, 0.5, 0.3654], ["N", 0.0, 0.8333, 0.3654], ["N", 1.0, 0.3333, 0.3654], ["H", 0.3333, 1.0, 0.3435], ["H", 0.1667, 0.1667, 0.3435], ["H", 0.3333, 0.5, 0.3435], ["H", 0.5, 0.8333, 0.3435], ["H", 0.6667, 0.6667, 0.3435], ["H", 0.6667, 0.1667, 0.3435], ["H", 0.8333, 0.5, 0.3435], ["H", 0.0, 0.8333, 0.3435], ["H", 1.0, 0.3333, 0.3435], ["Ga", 0.0009, 0.5065, 0.9993], ["Ga", 0.1732, 0.8336, 0.0004], ["Ga", 0.0035, 0.0004, 0.0011], ["Ga", 0.1643, 0.335, 0.0003], ["Ga", 0.3355, 0.6619, 0.0016], ["Ga", 0.3326, 0.1671, 0.9997], ["Ga", 0.5001, 0.4982, 0.0002], ["Ga", 0.6709, 0.835, 0.999], ["Ga", 0.499, 0.997, 0.0001], ["Ga", 0.6711, 0.3361, 0.0002], ["Ga", 0.8401, 0.6721, 0.9973], ["Ga", 0.8371, 0.1675, 0.003], ["N", 0.1702, 0.6654, 0.0144], ["N", 0.337, 0.0032, 0.0137], ["N", 0.1679, 0.1699, 0.0136], ["N", 0.3336, 0.4958, 0.0145], ["N", 0.5032, 0.8323, 0.0137], ["N", 0.5018, 0.3319, 0.0134], ["N", 0.6695, 0.6673, 0.0119], ["N", 0.8357, 0.999, 0.0147], ["N", 0.6662, 0.1658, 0.0132], ["N", 0.8333, 0.5044, 0.0136], ["N", 0.0054, 0.8338, 0.0137], ["N", 0.0003, 0.3387, 0.0139], ["Ga", 0.1668, 0.6663, 0.0559], ["Ga", 0.3338, 0.0005, 0.0556], ["Ga", 0.1671, 0.1673, 0.0557], ["Ga", 0.3334, 0.4993, 0.0561], ["Ga", 0.5009, 0.8333, 0.0556], ["Ga", 0.5003, 0.333, 0.0555], ["Ga", 0.6678, 0.667, 0.0548], ["Ga", 0.8335, 0.9991, 0.0562], ["Ga", 0.666, 0.1666, 0.0557], ["Ga", 0.8335, 0.5012, 0.0554], ["Ga", 0.0004, 0.8326, 0.0555], ["Ga", 0.0007, 0.335, 0.0559], ["N", 0.0, 0.5, 0.0695], ["N", 0.1667, 0.8333, 0.0695], ["N", 0.0, 0.0, 0.0695], ["N", 0.1667, 0.3333, 0.0695], ["N", 0.3333, 0.6667, 0.0695], ["N", 0.3333, 0.1667, 0.0695], ["N", 0.5, 0.5, 0.0695], ["N", 0.6667, 0.8333, 0.0695], ["N", 0.5, 0.0, 0.0695], ["N", 0.6667, 0.3333, 0.0695], ["N", 0.8333, 0.6667, 0.0695], ["N", 0.8333, 0.1667, 0.0695], ["Ga", 0.0, 0.5, 0.1115], ["Ga", 0.1667, 0.8333, 0.1115], ["Ga", 0.0, 0.0, 0.1115], ["Ga", 0.1667, 0.3333, 0.1115], ["Ga", 0.3333, 0.6667, 0.1115], ["Ga", 0.3333, 0.1667, 0.1115], ["Ga", 0.5, 0.5, 0.1115], ["Ga", 0.6667, 0.8333, 0.1115], ["Ga", 0.5, 0.0, 0.1115], ["Ga", 0.6667, 0.3333, 0.1115], ["Ga", 0.8333, 0.6667, 0.1115], ["Ga", 0.8333, 0.1667, 0.1115], ["N", 0.1667, 0.6667, 0.1252], ["N", 0.3333, 1.0, 0.1252], ["N", 0.1667, 0.1667, 0.1252], ["N", 0.3333, 0.5, 0.1252], ["N", 0.5, 0.8333, 0.1252], ["N", 0.5, 0.3333, 0.1252], ["N", 0.6667, 0.6667, 0.1252], ["N", 0.8333, 1.0, 0.1252], ["N", 0.6667, 0.1667, 0.1252], ["N", 0.8333, 0.5, 0.1252], ["N", 0.0, 0.8333, 0.1252], ["N", 1.0, 0.3333, 0.1252], ["Ga", 0.1667, 0.6667, 0.1672], ["Ga", 0.3333, 1.0, 0.1672], ["Ga", 0.1667, 0.1667, 0.1672], ["Ga", 0.3333, 0.5, 0.1672], ["Ga", 0.5, 0.8333, 0.1672], ["Ga", 0.5, 0.3333, 0.1672], ["Ga", 0.6667, 0.6667, 0.1672], ["Ga", 0.8333, 1.0, 0.1672], ["Ga", 0.6667, 0.1667, 0.1672], ["Ga", 0.8333, 0.5, 0.1672], ["Ga", 0.0, 0.8333, 0.1672], ["Ga", 1.0, 0.3333, 0.1672], ["N", 0.0, 0.5, 0.1809], ["N", 0.1667, 0.8333, 0.1809], ["N", 0.0, 0.0, 0.1809], ["N", 0.1667, 0.3333, 0.1809], ["N", 0.3333, 0.6667, 0.1809], ["N", 0.3333, 0.1667, 0.1809], ["N", 0.5, 0.5, 0.1809], ["N", 0.6667, 0.8333, 0.1809], ["N", 0.5, 0.0, 0.1809], ["N", 0.6667, 0.3333, 0.1809], ["N", 0.8333, 0.6667, 0.1809], ["N", 0.8333, 0.1667, 0.1809], ["Ga", 0.0, 0.5, 0.2229], ["Ga", 0.1667, 0.8333, 0.2229], ["Ga", 0.0, 0.0, 0.2229], ["Ga", 0.1667, 0.3333, 0.2229], ["Ga", 0.3333, 0.6667, 0.2229], ["Ga", 0.3333, 0.1667, 0.2229], ["Ga", 0.5, 0.5, 0.2229], ["Ga", 0.6667, 0.8333, 0.2229], ["Ga", 0.5, 0.0, 0.2229], ["Ga", 0.6667, 0.3333, 0.2229], ["Ga", 0.8333, 0.6667, 0.2229], ["Ga", 0.8333, 0.1667, 0.2229], ["N", 0.1667, 0.6667, 0.2367], ["N", 0.3333, 1.0, 0.2367], ["N", 0.1667, 0.1667, 0.2367], ["N", 0.3333, 0.5, 0.2367], ["N", 0.5, 0.8333, 0.2367], ["N", 0.5, 0.3333, 0.2367], ["N", 0.6667, 0.6667, 0.2367], ["N", 0.8333, 1.0, 0.2367], ["N", 0.6667, 0.1667, 0.2367], ["N", 0.8333, 0.5, 0.2367], ["N", 0.0, 0.8333, 0.2367], ["N", 1.0, 0.3333, 0.2367], ["H", 0.3333, 1.0, 0.2586], ["H", 0.1667, 0.1667, 0.2586], ["H", 0.3333, 0.5, 0.2586], ["H", 0.5, 0.8333, 0.2586], ["H", 0.6667, 0.6667, 0.2586], ["H", 0.6667, 0.1667, 0.2586], ["H", 0.8333, 0.5, 0.2586], ["H", 0.0, 0.8333, 0.2586], ["H", 1.0, 0.3333, 0.2586], ["O", 0.5996, 0.8628, 0.687], ["Ga", 0.6262, 0.8748, 0.8922], ["O", 0.1085, 0.6549, 0.7981], ["O", 0.0337, 0.1423, 0.9169], ["O", 0.3383, 0.9328, 0.8818], ["Ga", 0.4984, 0.3267, 0.944], ["Ga", 0.5676, 0.7374, 0.7172], ["O", 0.2643, 0.1994, 0.7388], ["Ga", 0.6427, 0.2242, 0.7179], ["O", 0.132, 0.3467, 0.6423], ["O", 0.2195, 0.3903, 0.844], ["Ga", 0.7514, 0.4863, 0.7507], ["Ga", 0.1776, 0.1629, 0.7039], ["Ga", 0.9881, 0.5473, 0.7134], ["O", 0.5463, 0.4786, 0.6427], ["O", 0.9815, 0.5344, 0.9611], ["O", 0.3939, 0.2515, 0.8495], ["Ga", 0.2609, 0.2575, 0.8248], ["Ga", 0.953, 0.0351, 0.8841], ["Ga", 0.9942, 0.6825, 0.654], ["O", 0.6254, 0.1874, 0.8665], ["Ga", 0.4783, 0.3296, 0.7782], ["Ga", 0.958, 0.8161, 0.714], ["O", 0.0736, 0.1282, 0.8221], ["O", 0.7358, 0.4775, 0.855], ["O", 0.5918, 0.9111, 0.8546], ["O", 0.33, 0.1753, 0.9595], ["O", 0.9774, 0.3144, 0.8111], ["O", 0.0336, 0.053, 0.6383], ["O", 0.5673, 0.468, 0.7486], ["O", 0.129, 0.9905, 0.6901], ["Ga", 0.6593, 0.5856, 0.8352], ["O", 0.1319, 0.4276, 0.7623], ["O", 0.0904, 0.7147, 0.8626], ["Ga", 0.4052, 0.3498, 0.8867], ["O", 0.0799, 0.905, 0.7945], ["O", 0.539, 0.6679, 0.8191], ["Ga", 0.797, 0.2245, 0.8833], ["O", 0.0759, 0.8929, 0.9187], ["Ga", 0.2351, 0.5579, 0.7328], ["Ga", 0.9132, 0.5552, 0.8703], ["Ga", 0.7252, 0.2562, 0.7858], ["Ga", 0.4549, 0.4099, 0.7146], ["O", 0.3269, 0.854, 0.6902], ["O", 0.5494, 0.3591, 0.9079], ["O", 0.4084, 0.7238, 0.7332], ["O", 0.8099, 0.411, 0.7198], ["Al", 0.1666, 0.052, 0.767], ["O", 0.5359, 0.9963, 0.6411], ["O", 0.2995, 0.6698, 0.851], ["Ga", 0.279, 0.7388, 0.8856], ["Ga", 0.6534, 0.9871, 0.7582], ["O", 0.6154, 0.2751, 0.7574], ["O", 0.838, 0.1635, 0.9633], ["Ga", 0.9916, 0.2572, 0.9377], ["O", 0.2699, 0.1465, 0.901], ["O", 0.4494, 0.7812, 0.9081], ["O", 0.8982, 0.5815, 0.9101], ["O", 0.011, 0.0049, 0.9617], ["Ga", 0.0446, 0.7177, 0.9363], ["O", 0.9838, 0.1393, 0.6919], ["O", 0.3269, 0.6716, 0.644], ["O", 0.5465, 0.0347, 0.7349], ["Ga", 0.4486, 0.8415, 0.6661], ["O", 0.571, 0.5951, 0.6971], ["O", 0.8016, 0.1533, 0.771], ["Ga", 0.4797, 0.3031, 0.6613], ["Ga", 0.5901, 0.3056, 0.8404], ["O", 0.2048, 0.8273, 0.9621], ["O", 0.6944, 0.0531, 0.9079], ["O", 0.8323, 0.671, 0.6407], ["O", 0.1889, 0.6882, 0.9192], ["Ga", 0.7907, 0.9883, 0.699], ["O", 0.1533, 0.3544, 0.9601], ["O", 0.914, 0.1615, 0.8659], ["Ga", 0.6836, 0.6771, 0.6634], ["O", 0.8395, 0.1625, 0.6399], ["O", 0.5375, 0.2916, 0.6983], ["O", 0.3131, 0.4417, 0.7303], ["O", 0.5083, 0.5256, 0.8637], ["O", 0.8693, 0.7109, 0.9576], ["O", 0.5959, 0.4232, 0.8093], ["O", 0.3412, 0.1494, 0.639], ["Ga", 0.3305, 0.4899, 0.9421], ["O", 0.3444, 0.1338, 0.7852], ["O", 0.2952, 0.8853, 0.7629], ["Ga", 0.9638, 0.9125, 0.8234], ["Ga", 0.3474, 0.7962, 0.9431], ["Ga", 0.1885, 0.9678, 0.8844], ["Al", 0.684, 0.1541, 0.6555], ["Ga", 0.4169, 0.0098, 0.7909], ["O", 0.828, 0.7413, 0.8355], ["O", 0.3241, 0.3051, 0.683], ["O", 0.6684, 0.3472, 0.9596], ["O", 0.0639, 0.1457, 0.7664], ["O", 0.7035, 0.866, 0.9588], ["O", 0.6305, 0.7701, 0.6387], ["O", 0.8846, 0.3186, 0.9181], ["Ga", 0.8312, 0.4358, 0.9362], ["Ga", 0.1657, 0.5179, 0.6593], ["O", 0.8189, 0.9588, 0.8088], ["O", 0.354, 0.6497, 0.962], ["O", 0.9858, 0.6866, 0.6919], ["O", 0.827, 0.8319, 0.6906], ["O", 0.7961, 0.8761, 0.9023], ["Ga", 0.0287, 0.47, 0.7864], ["Ga", 0.6806, 0.0182, 0.9463], ["O", 0.8906, 0.6718, 0.7461], ["O", 0.644, 0.282, 0.6423], ["O", 0.5031, 0.967, 0.9598], ["O", 0.3485, 0.9249, 0.8264], ["Ga", 0.1723, 0.011, 0.6535], ["Al", 0.9972, 0.1786, 0.6551], ["Ga", 0.6297, 0.8593, 0.8175], ["O", 0.7209, 0.897, 0.7357], ["O", 0.0202, 0.5361, 0.6412], ["Ga", 0.1985, 0.7442, 0.8302], ["O", 0.5443, 0.9162, 0.79], ["O", 0.3246, 0.3557, 0.79], ["O", 0.4722, 0.4698, 0.9608], ["Al", 0.2139, 0.3197, 0.7591], ["O", 0.0454, 0.9657, 0.8631], ["O", 0.31, 0.4281, 0.9065], ["Ga", 0.4892, 0.0089, 0.855], ["Ga", 0.1645, 0.0877, 0.9347], ["Ga", 0.0832, 0.7684, 0.7665], ["O", 0.9427, 0.4021, 0.8639], ["Ga", 0.9425, 0.1391, 0.7944], ["Ga", 0.37, 0.8765, 0.7282], ["O", 0.1173, 0.6399, 0.7414], ["Al", 0.033, 0.3232, 0.847], ["Ga", 0.388, 0.5664, 0.8448], ["O", 0.0921, 0.9142, 0.7409], ["O", 0.7222, 0.1487, 0.6914], ["Ga", 0.858, 0.8579, 0.9405], ["O", 0.1434, 0.8433, 0.6382], ["O", 0.5837, 0.1635, 0.8123], ["O", 0.122, 0.5034, 0.6969], ["O", 0.8519, 0.4424, 0.781]]}, "structure_after_r2scan": {"lattice_angstrom": [[9.567, 5.524, 0.0], [-9.567, 5.524, 0.0], [0.0, 0.0, 46.598]], "sites_fractional": [["Ga", 0.9998, 0.5028, 0.6017], ["Ga", 0.1658, 0.8347, 0.5996], ["Ga", 0.0005, 0.0047, 0.6002], ["Ga", 0.1673, 0.3376, 0.6027], ["Ga", 0.3377, 0.6708, 0.6039], ["Ga", 0.3369, 0.1687, 0.6001], ["Ga", 0.5069, 0.5007, 0.6052], ["Ga", 0.6646, 0.8272, 0.6025], ["Ga", 0.5024, 0.9997, 0.602], ["Ga", 0.6648, 0.3309, 0.6039], ["Ga", 0.828, 0.6677, 0.6014], ["Ga", 0.8331, 0.1659, 0.5999], ["N", 0.1693, 0.668, 0.5884], ["N", 0.3356, 0.9997, 0.588], ["N", 0.1705, 0.1733, 0.5877], ["N", 0.3374, 0.5024, 0.5909], ["N", 0.4998, 0.833, 0.5885], ["N", 0.5028, 0.3343, 0.5883], ["N", 0.664, 0.6624, 0.5871], ["N", 0.8307, 0.9976, 0.588], ["N", 0.6671, 0.1669, 0.588], ["N", 0.8314, 0.4994, 0.5893], ["N", 0.9976, 0.8353, 0.5875], ["N", 0.0005, 0.3362, 0.5881], ["Ga", 0.1677, 0.6666, 0.5464], ["Ga", 0.3344, 0.0001, 0.5461], ["Ga", 0.1676, 0.1682, 0.5461], ["Ga", 0.3349, 0.5006, 0.5477], ["Ga", 0.4998, 0.833, 0.5468], ["Ga", 0.5013, 0.3347, 0.5468], ["Ga", 0.6659, 0.6656, 0.5462], ["Ga", 0.8322, 0.9988, 0.5462], ["Ga", 0.6663, 0.167, 0.5464], ["Ga", 0.8324, 0.4994, 0.547], ["Ga", 0.9989, 0.8332, 0.5459], ["Ga", 0.0005, 0.334, 0.5462], ["N", 0.0, 0.5, 0.5326], ["N", 0.1667, 0.8333, 0.5326], ["N", 0.0, 0.0, 0.5326], ["N", 0.1667, 0.3333, 0.5326], ["N", 0.3333, 0.6667, 0.5326], ["N", 0.3333, 0.1667, 0.5326], ["N", 0.5, 0.5, 0.5326], ["N", 0.6667, 0.8333, 0.5326], ["N", 0.5, 0.0, 0.5326], ["N", 0.6667, 0.3333, 0.5326], ["N", 0.8333, 0.6667, 0.5326], ["N", 0.8333, 0.1667, 0.5326], ["Ga", 0.0, 0.5, 0.4906], ["Ga", 0.1667, 0.8333, 0.4906], ["Ga", 0.0, 0.0, 0.4906], ["Ga", 0.1667, 0.3333, 0.4906], ["Ga", 0.3333, 0.6667, 0.4906], ["Ga", 0.3333, 0.1667, 0.4906], ["Ga", 0.5, 0.5, 0.4906], ["Ga", 0.6667, 0.8333, 0.4906], ["Ga", 0.5, 0.0, 0.4906], ["Ga", 0.6667, 0.3333, 0.4906], ["Ga", 0.8333, 0.6667, 0.4906], ["Ga", 0.8333, 0.1667, 0.4906], ["N", 0.1667, 0.6667, 0.4769], ["N", 0.3333, 1.0, 0.4769], ["N", 0.1667, 0.1667, 0.4769], ["N", 0.3333, 0.5, 0.4769], ["N", 0.5, 0.8333, 0.4769], ["N", 0.5, 0.3333, 0.4769], ["N", 0.6667, 0.6667, 0.4769], ["N", 0.8333, 1.0, 0.4769], ["N", 0.6667, 0.1667, 0.4769], ["N", 0.8333, 0.5, 0.4769], ["N", 0.0, 0.8333, 0.4769], ["N", 1.0, 0.3333, 0.4769], ["Ga", 0.1667, 0.6667, 0.4349], ["Ga", 0.3333, 1.0, 0.4349], ["Ga", 0.1667, 0.1667, 0.4349], ["Ga", 0.3333, 0.5, 0.4349], ["Ga", 0.5, 0.8333, 0.4349], ["Ga", 0.5, 0.3333, 0.4349], ["Ga", 0.6667, 0.6667, 0.4349], ["Ga", 0.8333, 1.0, 0.4349], ["Ga", 0.6667, 0.1667, 0.4349], ["Ga", 0.8333, 0.5, 0.4349], ["Ga", 0.0, 0.8333, 0.4349], ["Ga", 1.0, 0.3333, 0.4349], ["N", 0.0, 0.5, 0.4212], ["N", 0.1667, 0.8333, 0.4212], ["N", 0.0, 0.0, 0.4212], ["N", 0.1667, 0.3333, 0.4212], ["N", 0.3333, 0.6667, 0.4212], ["N", 0.3333, 0.1667, 0.4212], ["N", 0.5, 0.5, 0.4212], ["N", 0.6667, 0.8333, 0.4212], ["N", 0.5, 0.0, 0.4212], ["N", 0.6667, 0.3333, 0.4212], ["N", 0.8333, 0.6667, 0.4212], ["N", 0.8333, 0.1667, 0.4212], ["Ga", 0.0, 0.5, 0.3792], ["Ga", 0.1667, 0.8333, 0.3792], ["Ga", 0.0, 0.0, 0.3792], ["Ga", 0.1667, 0.3333, 0.3792], ["Ga", 0.3333, 0.6667, 0.3792], ["Ga", 0.3333, 0.1667, 0.3792], ["Ga", 0.5, 0.5, 0.3792], ["Ga", 0.6667, 0.8333, 0.3792], ["Ga", 0.5, 0.0, 0.3792], ["Ga", 0.6667, 0.3333, 0.3792], ["Ga", 0.8333, 0.6667, 0.3792], ["Ga", 0.8333, 0.1667, 0.3792], ["N", 0.1667, 0.6667, 0.3654], ["N", 0.3333, 1.0, 0.3654], ["N", 0.1667, 0.1667, 0.3654], ["N", 0.3333, 0.5, 0.3654], ["N", 0.5, 0.8333, 0.3654], ["N", 0.5, 0.3333, 0.3654], ["N", 0.6667, 0.6667, 0.3654], ["N", 0.8333, 1.0, 0.3654], ["N", 0.6667, 0.1667, 0.3654], ["N", 0.8333, 0.5, 0.3654], ["N", 0.0, 0.8333, 0.3654], ["N", 1.0, 0.3333, 0.3654], ["H", 0.3333, 1.0, 0.3435], ["H", 0.1667, 0.1667, 0.3435], ["H", 0.3333, 0.5, 0.3435], ["H", 0.5, 0.8333, 0.3435], ["H", 0.6667, 0.6667, 0.3435], ["H", 0.6667, 0.1667, 0.3435], ["H", 0.8333, 0.5, 0.3435], ["H", 0.0, 0.8333, 0.3435], ["H", 1.0, 0.3333, 0.3435], ["Ga", 0.9983, 0.5053, 0.9993], ["Ga", 0.1704, 0.8327, 0.0003], ["Ga", 0.0009, 0.9993, 0.0012], ["Ga", 0.1616, 0.334, 0.0003], ["Ga", 0.3333, 0.6615, 0.0016], ["Ga", 0.3298, 0.166, 0.9998], ["Ga", 0.4974, 0.4974, 0.0002], ["Ga", 0.6687, 0.8342, 0.9991], ["Ga", 0.4966, 0.996, 0.0], ["Ga", 0.6681, 0.3354, 0.0001], ["Ga", 0.8375, 0.6712, 0.9975], ["Ga", 0.8343, 0.1661, 0.0029], ["N", 0.1679, 0.6645, 0.0143], ["N", 0.3349, 0.0023, 0.0137], ["N", 0.1656, 0.1691, 0.0138], ["N", 0.3312, 0.4952, 0.0146], ["N", 0.5013, 0.8315, 0.0138], ["N", 0.4992, 0.3312, 0.0135], ["N", 0.667, 0.6664, 0.012], ["N", 0.8336, 0.9981, 0.0149], ["N", 0.6639, 0.1653, 0.0133], ["N", 0.8309, 0.5034, 0.0137], ["N", 0.0033, 0.833, 0.0139], ["N", 0.9977, 0.3375, 0.014], ["Ga", 0.1665, 0.6661, 0.0558], ["Ga", 0.3336, 0.0004, 0.0556], ["Ga", 0.1667, 0.1672, 0.0556], ["Ga", 0.3331, 0.4992, 0.056], ["Ga", 0.5007, 0.8332, 0.0556], ["Ga", 0.4999, 0.3329, 0.0554], ["Ga", 0.6675, 0.6669, 0.0548], ["Ga", 0.8332, 0.9991, 0.0562], ["Ga", 0.6656, 0.1665, 0.0556], ["Ga", 0.8332, 0.5011, 0.0553], ["Ga", 0.0002, 0.8326, 0.0555], ["Ga", 0.0004, 0.335, 0.0558], ["N", 0.0, 0.5, 0.0695], ["N", 0.1667, 0.8333, 0.0695], ["N", 0.0, 0.0, 0.0695], ["N", 0.1667, 0.3333, 0.0695], ["N", 0.3333, 0.6667, 0.0695], ["N", 0.3333, 0.1667, 0.0695], ["N", 0.5, 0.5, 0.0695], ["N", 0.6667, 0.8333, 0.0695], ["N", 0.5, 0.0, 0.0695], ["N", 0.6667, 0.3333, 0.0695], ["N", 0.8333, 0.6667, 0.0695], ["N", 0.8333, 0.1667, 0.0695], ["Ga", 0.0, 0.5, 0.1115], ["Ga", 0.1667, 0.8333, 0.1115], ["Ga", 0.0, 0.0, 0.1115], ["Ga", 0.1667, 0.3333, 0.1115], ["Ga", 0.3333, 0.6667, 0.1115], ["Ga", 0.3333, 0.1667, 0.1115], ["Ga", 0.5, 0.5, 0.1115], ["Ga", 0.6667, 0.8333, 0.1115], ["Ga", 0.5, 0.0, 0.1115], ["Ga", 0.6667, 0.3333, 0.1115], ["Ga", 0.8333, 0.6667, 0.1115], ["Ga", 0.8333, 0.1667, 0.1115], ["N", 0.1667, 0.6667, 0.1252], ["N", 0.3333, 1.0, 0.1252], ["N", 0.1667, 0.1667, 0.1252], ["N", 0.3333, 0.5, 0.1252], ["N", 0.5, 0.8333, 0.1252], ["N", 0.5, 0.3333, 0.1252], ["N", 0.6667, 0.6667, 0.1252], ["N", 0.8333, 1.0, 0.1252], ["N", 0.6667, 0.1667, 0.1252], ["N", 0.8333, 0.5, 0.1252], ["N", 0.0, 0.8333, 0.1252], ["N", 1.0, 0.3333, 0.1252], ["Ga", 0.1667, 0.6667, 0.1672], ["Ga", 0.3333, 1.0, 0.1672], ["Ga", 0.1667, 0.1667, 0.1672], ["Ga", 0.3333, 0.5, 0.1672], ["Ga", 0.5, 0.8333, 0.1672], ["Ga", 0.5, 0.3333, 0.1672], ["Ga", 0.6667, 0.6667, 0.1672], ["Ga", 0.8333, 1.0, 0.1672], ["Ga", 0.6667, 0.1667, 0.1672], ["Ga", 0.8333, 0.5, 0.1672], ["Ga", 0.0, 0.8333, 0.1672], ["Ga", 1.0, 0.3333, 0.1672], ["N", 0.0, 0.5, 0.1809], ["N", 0.1667, 0.8333, 0.1809], ["N", 0.0, 0.0, 0.1809], ["N", 0.1667, 0.3333, 0.1809], ["N", 0.3333, 0.6667, 0.1809], ["N", 0.3333, 0.1667, 0.1809], ["N", 0.5, 0.5, 0.1809], ["N", 0.6667, 0.8333, 0.1809], ["N", 0.5, 0.0, 0.1809], ["N", 0.6667, 0.3333, 0.1809], ["N", 0.8333, 0.6667, 0.1809], ["N", 0.8333, 0.1667, 0.1809], ["Ga", 0.0, 0.5, 0.2229], ["Ga", 0.1667, 0.8333, 0.2229], ["Ga", 0.0, 0.0, 0.2229], ["Ga", 0.1667, 0.3333, 0.2229], ["Ga", 0.3333, 0.6667, 0.2229], ["Ga", 0.3333, 0.1667, 0.2229], ["Ga", 0.5, 0.5, 0.2229], ["Ga", 0.6667, 0.8333, 0.2229], ["Ga", 0.5, 0.0, 0.2229], ["Ga", 0.6667, 0.3333, 0.2229], ["Ga", 0.8333, 0.6667, 0.2229], ["Ga", 0.8333, 0.1667, 0.2229], ["N", 0.1667, 0.6667, 0.2367], ["N", 0.3333, 1.0, 0.2367], ["N", 0.1667, 0.1667, 0.2367], ["N", 0.3333, 0.5, 0.2367], ["N", 0.5, 0.8333, 0.2367], ["N", 0.5, 0.3333, 0.2367], ["N", 0.6667, 0.6667, 0.2367], ["N", 0.8333, 1.0, 0.2367], ["N", 0.6667, 0.1667, 0.2367], ["N", 0.8333, 0.5, 0.2367], ["N", 0.0, 0.8333, 0.2367], ["N", 1.0, 0.3333, 0.2367], ["H", 0.3333, 1.0, 0.2586], ["H", 0.1667, 0.1667, 0.2586], ["H", 0.3333, 0.5, 0.2586], ["H", 0.5, 0.8333, 0.2586], ["H", 0.6667, 0.6667, 0.2586], ["H", 0.6667, 0.1667, 0.2586], ["H", 0.8333, 0.5, 0.2586], ["H", 0.0, 0.8333, 0.2586], ["H", 1.0, 0.3333, 0.2586], ["O", 0.5927, 0.8652, 0.6875], ["Ga", 0.6189, 0.8737, 0.892], ["O", 0.0988, 0.6578, 0.7985], ["O", 0.025, 0.1394, 0.9174], ["O", 0.331, 0.9322, 0.8827], ["Ga", 0.491, 0.3248, 0.9437], ["Ga", 0.5608, 0.742, 0.7179], ["O", 0.2571, 0.2034, 0.7401], ["Ga", 0.6372, 0.2271, 0.7188], ["O", 0.1285, 0.3487, 0.6429], ["O", 0.2107, 0.3885, 0.8451], ["Ga", 0.7428, 0.4878, 0.7522], ["Ga", 0.1734, 0.1641, 0.705], ["Ga", 0.9811, 0.5486, 0.7143], ["O", 0.5413, 0.4817, 0.6434], ["O", 0.9755, 0.5318, 0.9612], ["O", 0.3847, 0.2511, 0.8501], ["Ga", 0.2517, 0.2555, 0.8251], ["Ga", 0.9455, 0.0354, 0.8842], ["Ga", 0.9908, 0.6851, 0.6549], ["O", 0.6174, 0.1887, 0.8673], ["Ga", 0.4679, 0.3334, 0.779], ["Ga", 0.9468, 0.8144, 0.7153], ["O", 0.0638, 0.1281, 0.8227], ["O", 0.7283, 0.4799, 0.8554], ["O", 0.5832, 0.9123, 0.8548], ["O", 0.3242, 0.1739, 0.9597], ["O", 0.9699, 0.3169, 0.8119], ["O", 0.0314, 0.0557, 0.6388], ["O", 0.5603, 0.4719, 0.7495], ["O", 0.1264, 0.9931, 0.6908], ["Ga", 0.6502, 0.5872, 0.8357], ["O", 0.1234, 0.433, 0.7631], ["O", 0.0816, 0.7164, 0.8633], ["Ga", 0.3956, 0.3492, 0.8866], ["O", 0.0706, 0.9067, 0.7951], ["O", 0.5294, 0.6693, 0.8192], ["Ga", 0.7887, 0.2244, 0.8836], ["O", 0.0668, 0.8895, 0.9191], ["Ga", 0.2289, 0.5634, 0.7338], ["Ga", 0.9053, 0.556, 0.8707], ["Ga", 0.7136, 0.2571, 0.7867], ["Ga", 0.4492, 0.4161, 0.7155], ["O", 0.3219, 0.8615, 0.6908], ["O", 0.5411, 0.3598, 0.9077], ["O", 0.4022, 0.7297, 0.7339], ["O", 0.8048, 0.411, 0.722], ["Al", 0.1563, 0.0556, 0.768], ["O", 0.5326, 0.9997, 0.6416], ["O", 0.2888, 0.6683, 0.8509], ["Ga", 0.273, 0.7384, 0.8856], ["Ga", 0.6453, 0.9909, 0.7589], ["O", 0.6039, 0.2757, 0.7584], ["O", 0.8321, 0.1604, 0.9635], ["Ga", 0.9852, 0.2563, 0.9378], ["O", 0.262, 0.1436, 0.9014], ["O", 0.4426, 0.7792, 0.9082], ["O", 0.8908, 0.58, 0.9106], ["O", 0.0061, 0.0031, 0.962], ["Ga", 0.0391, 0.7154, 0.9362], ["O", 0.9775, 0.14, 0.6926], ["O", 0.3234, 0.6744, 0.6447], ["O", 0.5404, 0.0387, 0.735], ["Ga", 0.4422, 0.846, 0.667], ["O", 0.564, 0.5995, 0.6977], ["O", 0.7926, 0.1573, 0.7718], ["Ga", 0.4755, 0.3084, 0.6624], ["Ga", 0.5813, 0.3079, 0.8412], ["O", 0.1995, 0.8254, 0.9621], ["O", 0.6858, 0.0511, 0.908], ["O", 0.8292, 0.6734, 0.6413], ["O", 0.1824, 0.6862, 0.9192], ["Ga", 0.7834, 0.9928, 0.6996], ["O", 0.1468, 0.3534, 0.9605], ["O", 0.9059, 0.1617, 0.8663], ["Ga", 0.6814, 0.6836, 0.6645], ["O", 0.8366, 0.1644, 0.6403], ["O", 0.5362, 0.2982, 0.6989], ["O", 0.3079, 0.4479, 0.7315], ["O", 0.4985, 0.5264, 0.8641], ["O", 0.8646, 0.7097, 0.9581], ["O", 0.5858, 0.4252, 0.8101], ["O", 0.3388, 0.1541, 0.6398], ["Ga", 0.3238, 0.4886, 0.9423], ["O", 0.3317, 0.1382, 0.7873], ["O", 0.2875, 0.8939, 0.7634], ["Ga", 0.9543, 0.9145, 0.8238], ["Ga", 0.3417, 0.7949, 0.9428], ["Ga", 0.1794, 0.9648, 0.8846], ["Al", 0.6815, 0.1571, 0.6562], ["Ga", 0.4056, 0.0145, 0.7921], ["O", 0.8169, 0.7444, 0.8358], ["O", 0.3194, 0.3083, 0.6842], ["O", 0.6614, 0.3469, 0.9598], ["O", 0.0561, 0.1516, 0.7673], ["O", 0.7004, 0.8646, 0.959], ["O", 0.6339, 0.7785, 0.6393], ["O", 0.876, 0.3159, 0.9186], ["Ga", 0.8245, 0.4345, 0.9365], ["Ga", 0.1618, 0.5198, 0.66], ["O", 0.8088, 0.9608, 0.809], ["O", 0.3478, 0.6485, 0.9621], ["O", 0.9745, 0.6854, 0.6927], ["O", 0.8197, 0.8339, 0.6916], ["O", 0.7889, 0.8757, 0.9025], ["Ga", 0.018, 0.4717, 0.7875], ["Ga", 0.6755, 0.0148, 0.9461], ["O", 0.8824, 0.6731, 0.7472], ["O", 0.6431, 0.2855, 0.6427], ["O", 0.4987, 0.9643, 0.9601], ["O", 0.3383, 0.9267, 0.8273], ["Ga", 0.1705, 0.014, 0.6543], ["Al", 0.9937, 0.1799, 0.6559], ["Ga", 0.6196, 0.8604, 0.8175], ["O", 0.7137, 0.902, 0.7363], ["O", 0.0175, 0.539, 0.6416], ["Ga", 0.189, 0.7459, 0.8307], ["O", 0.5342, 0.919, 0.7904], ["O", 0.3155, 0.3613, 0.7909], ["O", 0.4649, 0.4673, 0.9611], ["Al", 0.2058, 0.3253, 0.76], ["O", 0.0375, 0.9651, 0.8634], ["O", 0.2998, 0.4244, 0.9069], ["Ga", 0.4812, 0.0108, 0.8556], ["Ga", 0.1578, 0.0856, 0.9349], ["Ga", 0.0754, 0.7729, 0.7672], ["O", 0.9351, 0.403, 0.8647], ["Ga", 0.933, 0.1415, 0.7952], ["Ga", 0.3624, 0.8812, 0.7289], ["O", 0.1132, 0.6483, 0.7415], ["Al", 0.0253, 0.3243, 0.8478], ["Ga", 0.3781, 0.5652, 0.8443], ["O", 0.0801, 0.9188, 0.7416], ["O", 0.7193, 0.1515, 0.692], ["Ga", 0.8546, 0.8559, 0.9401], ["O", 0.1404, 0.8458, 0.6389], ["O", 0.5721, 0.1648, 0.8133], ["O", 0.1171, 0.5078, 0.6975], ["O", 0.8405, 0.4442, 0.7829]]}, "definitions": "The barrier for holes is the channel's valence edge less the insulator's, and that for electrons is the insulator's conduction edge less the channel's. By our own rule, the glass's valence edge passes over one filled level for every 20 anions, which in oxides usually puts it 0.2 to 0.7 eV under the highest, and with nitrogen can put it further. Its conduction edge passes over up to as many empty levels that are spread over fewer than ten atoms.", "run_times": ["r²SCAN and HSE06 on the channel's crystal (4 atoms): 11 s on 16 vCPUs (Intel Xeon).", "melt, quench and vibrations of the glass with PET-MAD, 6 runs (125 atoms): 2,692 to 2,818 s each on 4 vCPUs (AMD EPYC).", "r²SCAN relaxation of the glass in the DFT code, 6 runs (125 atoms): 127 to 565 s each on 16 vCPUs (AMD EPYC, Intel Xeon).", "levels of the glass in the DFT code, once with HSE06 and twice with dielectric-dependent PBE0, 6 runs (125 atoms): 370 to 1,237 s each on 16 vCPUs (AMD EPYC, Intel Xeon).", "melt and quench of the insulator on the channel with PET-MAD, 10 runs (307 atoms): 1,261 to 2,136 s each on 16 vCPUs (AMD EPYC).", "r²SCAN relaxation of the stack in the DFT code, 10 runs (397 atoms): 317 to 622 s each on 16 vCPUs (AMD EPYC, Intel Xeon)."]}